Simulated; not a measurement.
{"formula": "NaPbAlF6", "space_group": "P-31c", "property": "Bader charges", "method": {"name": "r²SCAN, with Bader's analysis of the density", "program": "our DFT code", "known_error": "In our tests on over 100 crystals, our DFT code's and VASP's mean charges of an element differed by 0.01 e in the median, and by about 0.3 e at most, in perchlorates, where our DFT code's match a calculation with all the electrons."}, "notes": ["A Bader charge is not an oxidation state: in a salt it's usually smaller, and in an alloy it also counts how the atoms share the space.", "Our own script averages the atoms' charges, and gives any maximum of the density on a bond between two like atoms of a non-metal or metalloid to those atoms.", "The values leave out spin–orbit coupling.", "The remaining notes are on the crystal's structure and ground state.", "Without spin–orbit coupling, the gap in r²SCAN of a halide of Tl or Pb is typically about 10% too narrow.", "With spin–orbit coupling a gap in r²SCAN is usually too narrow, so it needn't be nearer the real one than the gap without."], "values": {"mean_charges_e": {"Na": 0.9, "Pb": 1.67, "Al": 2.64, "F": -0.87}, "mean_basin_volumes_Å3": {"Na": 7.9, "Pb": 22.5, "Al": 3.0, "F": 15.6}}, "structure": {"cell": {"a": 5.466, "c": 9.888}, "sites": [["Na", "2c", "1/3", "2/3", 0.25], ["Pb", "2b", 0, 0, 0], ["Al", "2d", "2/3", "1/3", 0.25], ["F", "12i", 0.0585, 0.3959, 0.6453]], "relaxed_in": "r²SCAN", "starting_structure": "a calculated one from the Alexandria database"}, "ground_state": {"method": "r²SCAN", "program": "our DFT code", "energy_above_hull_meV_per_atom": 20, "magnetic_order": "none"}, "run_times": {"this_property": ["Our DFT code, r²SCAN single point with Bader charges (18 atoms, 196 k-points): 28 s on 4 vCPUs (Intel Xeon)."]}}